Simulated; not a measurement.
{"formula": "InSb", "space_group": "F-43m", "property": "self-trapping of a carrier as a small polaron", "of": {"carrier": "hole"}, "method": {"name": "r²SCAN+rVV10 supercell at one k-point, searched from several distortions in PBEsol, with the carrier's self-interaction avoided by taking its energy from an orbital of the distorted, neutral cell and its forces from a run with a twentieth of it", "program": "VASP 6.6.1, with our DFT code for the permittivities", "known_error": "In 34 cases in oxides and halides, of which only three were free holes, it agreed with measurement on whether a carrier traps itself."}, "notes": ["A starting distortion around a single atom was calculated for Sb and In.", "The values leave out spin–orbit coupling.", "The remaining notes are on the crystal's structure and ground state.", "With spin–orbit coupling a gap in r²SCAN+rVV10 is usually too narrow, so it needn't be nearer the real one than the gap without."], "caution": "The crystal's structure or ground state is in some doubt; see the notes after the results.", "structure": {"cell": {"a": 6.521}, "sites": [["In", "4a", 0, 0, 0], ["Sb", "4c", 0.25, 0.25, 0.25]], "relaxed_in": "r²SCAN+rVV10", "starting_structure": "a measured one from the Crystallography Open Database"}, "values": {"trapping_energy_eV": 0.0}, "ground_state": {"method": "r²SCAN+rVV10", "program": "our DFT code", "energy_above_hull_meV_per_atom": 0, "magnetic_order": "none"}, "notes_on_the_results": {"notes": ["The supercell has 54 atoms, and its images lie 13.8 Å apart. In that cell, at one mean-value k-point, away from Γ, VASP relaxed two starting distortions with PBEsol, in which none bound the hole, and then the likeliest of them with r²SCAN+rVV10. In r²SCAN+rVV10, at that k-point, the undistorted cell's highest filled orbital is 73% on Sb and 27% on In, counting only what lies within spheres about the atoms.", "No self-trapped hole was found. From the likeliest starting structure it spread too far to count as localised in both functionals, even when the forces that it exerts on the atoms were artificially increased. So the trapping energy is given as 0. A large polaron, wider than the cell, isn't ruled out.", "The remaining notes are on the crystal's structure and ground state.", "In r²SCAN+rVV10, a gap as narrow as this crystal's is often half the real one, or less."]}, "run_times": {"this_property": ["Our DFT code, r²SCAN single point, 2 runs (2 atoms): 3 s (8×8×8 k-mesh) and 7 s (5×5×5 k-mesh) on 4 vCPUs (Intel Xeon).", "Our DFT code, r²SCAN single point with band energies, 3 runs (2 atoms, 7×7×7 k-mesh): from 6 s (bands at 72 k-points) to 12 s (bands at 2 k-points) on 4 vCPUs (Intel Xeon), summing to 26 s.", "Our DFT code, r²SCAN DFPT permittivity and Born charges with their ground state (2 atoms, 5×5×5 k-mesh): 37 s on 4 vCPUs (Intel Xeon).", "Our DFT code, r²SCAN DFPT Γ-point phonons with their ground state (2 atoms, 5×5×5 k-mesh): 40 s on 4 vCPUs (Intel Xeon)."]}}